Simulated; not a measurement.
{"formula": "PuOI", "space_group": "P4/nmm", "property": "a calculation that gave no result", "of": {"calculation": "a vacancy", "settings": {"element": "Pu"}}, "method": {"name": "a vacancy, for the crystal as relaxed in r²SCAN+rVV10", "program": "dft"}, "notes": ["The remaining notes are on the crystal's structure and ground state.", "A partly filled 5f shell has several states in r²SCAN, and a calculation can end in one that is up to 0.1 eV per atom above the lowest, with another gap and another ranking of the magnetic orders.", "r²SCAN puts the filled 5f levels of plutonium too high and the empty ones too low, so the real gap may be much wider than r²SCAN's, as it was by 1.5 to 2 eV in our tests of three dioxides.", "r²SCAN+rVV10 can choose the wrong magnetic order, or give one to a crystal that really has none."], "caution": "The crystal's structure or ground state is in some doubt; see the notes after the results.", "structure": {"origin_choice": 2, "cell": {"a": 4.023, "c": 9.187}, "sites": [["Pu", "2c", 0.25, 0.25, 0.129], ["O", "2a", 0.75, 0.25, 0], ["I", "2c", 0.25, 0.25, 0.6699]], "relaxed_in": "r²SCAN+rVV10", "starting_structure": "a measured one from the Crystallography Open Database"}, "ground_state": {"method": "r²SCAN+rVV10", "program": "dft", "energy_above_hull_meV_per_atom": 0, "magnetic_order": "antiferromagnetic"}, "notes_on_the_results": {"notes": ["The calculation didn't finish.", "The remaining notes are on the crystal's structure and ground state.", "The ground state's moments on plutonium are the spins alone, without the orbital moments that spin–orbit coupling brings. The real moments on plutonium, and their order, may be quite different, or they may vanish.", "In its magnetic order, a distortion shifts atoms by up to 0.01 Å, which is averaged out in the structure that is given.", "The ground state's band edges weren't searched for again with spin–orbit coupling, so its gap with that may be too wide."]}, "run_times": {"this_calculation": ["The learned potential PET-OMat, relaxations of a supercell with a vacancy (71 atoms, 1 defect position): 56 s on 16 vCPUs (AMD EPYC).", "r²SCAN+rVV10 relaxation in a fixed cell, with its SCF unconverged (71 atoms, 6 k-points, spin-polarised): 31 min on 16 vCPUs (Intel Xeon).", "r²SCAN+rVV10 relaxation in a fixed cell, unfinished (71 atoms, 6 k-points, spin-polarised): 5.0 h on 32 vCPUs (Intel Xeon).", "r²SCAN+rVV10 single point, 2 runs (24 atoms, spin-polarised): 3.5 min (72 k-points) and 15 min (18 k-points) on 16 vCPUs.", "Together these used 173 vCPU-hours."]}}